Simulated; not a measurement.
{"material": "amorphous SiO₂/largely crystalline HfO₂ with an oxide layer of 75% Be and 25% Li", "family": "dipole layers between amorphous silica and largely crystalline hafnia", "design": {"dopant": "Li", "codopant": "Be", "share": 75}, "added_cations_1e14_per_cm2": {"Be": 5.44, "Li": 1.81}, "method": "Learned potentials made this structure. NEP89 quenched the two films, and PET-MAD relaxed them, and then, with every mass set to 25 u, melted the middle of the stack at 5000 K, held it at 3200 K for 4.5 ps, cooled it to 1400 K in 9 ps and then to 100 K, and relaxed it. r²SCAN at 500 eV (PAW, Γ point, dipole correction) then relaxed it for up to 12 steps, towards 0.12 eV/Å. Atoms tagged 0 stayed where the potentials put them, and those tagged 2 moved as one body. The undoped stacks' and crystalline oxides' values were calculated beforehand in the DFT code, with the same PAW files. A threshold shift is the vacuum step of a blank, which is the same stack with a layer of HfO₂, less this stack's.", "check_against_measurements": "This method missed its check: for six elements, differences between mean shifts were 0.32 V off, where 0.25 was allowed and predicting no change gives 0.44. That supports a large change's direction, and not its size. The other quantities are unchecked. No measured shift was compared for Be. No measured shift was compared for Li.", "limits": "There is no silicon channel, gate metal or fixed charge, and the layer was put at the interface by hand. The potentials have no explicit long-range electrostatics. PET-MAD's energies favour large dipoles more than r²SCAN's do, so it probably exaggerates differences between layers. The slab's free faces can set its gap. The melt's height is fixed by an assumed volume for each oxide, which the added thickness mostly repeats.", "note": "This is one small glass. Its step scatters from glass to glass by 0.6 to 1.2 V, depending on the layer, so only the mean of many is a prediction. A state's shares are as the DFT code divides it among the atoms, and another division would give other shares.", "zero_of_the_shifts": "The blank only adds HfO₂ to HfO₂, which should shift nothing, yet its vacuum step lies 0.26 ± 0.05 V from that of the stack with no layer, for an unknown cause. So the zero of these shifts is unsure by about that much, and those from the blank were mostly more negative than the measured ones. This layer's mean shift is negative from the blank and positive from the stack with no layer, so the calculation doesn't show which way it moves a threshold.", "threshold_shift_of_all_cells_V": {"mean": -0.21, "standard_error": 0.079, "cells": 128, "mean_from_the_stack_with_no_layer": 0.055}, "r2SCAN": {"vacuum_step_hafnia_less_silica_eV": -1.341, "slab_gap_eV": 4.505, "highest_filled_state_shares": {"O": 0.95, "Si": 0.0, "Hf": 0.05, "Be": 0.0, "Li": 0.0}, "lowest_empty_state_shares": {"O": 0.39, "Si": 0.0, "Hf": 0.61, "Be": 0.0, "Li": 0.0}, "threshold_shift_V": 0.112, "largest_force_left_eV_per_angstrom": 0.094, "dopants": {"Be": {"effective_coordination_number": 3.25, "oxygen_bond_angstrom": 1.6, "share_of_its_oxygens_on_Si": 0.44, "share_of_its_oxygens_on_Hf": 0.75}, "Li": {"effective_coordination_number": 2.81, "oxygen_bond_angstrom": 1.97, "share_of_its_oxygens_on_Si": 0.5, "share_of_its_oxygens_on_Hf": 0.67}}, "Si_O_Si_bridges": 43, "oxygens_on_one_Si": 10, "O_O_bonds": 0}, "structure_from_the_learned_potentials": {"cell_angstrom": [10.5, 10.5, 28.0], "elements": "O Si O O Si Si O O O O O Si O Si O Si O O Si O O O O Si Si O Si O Si O Si O O O Si Si O O Si O O O Si O Si O Si Si Si O O O Si Si O O O Si O O O O O O O Si O O O O O O O O O Hf Hf O O O O O O O O Hf O O O O O O O Hf O O O O O O Hf Hf O O O O Hf O Hf Hf O O O Hf Hf O O O O Hf O O O Hf O Hf O O O Hf Hf Hf O Hf O Hf O Hf Hf Hf Hf O O Hf Be O Be Be O Be Be O O Li O Li Be O O", "tags": "100000110010011000101101101111001010101110010001001100001110001000001010212211122222122112221212211112211111122111121221112122222222221111221111111111111111111", "positions_angstrom": [[8.64, 9.447, 9.924], [5.124, 1.172, 6.497], [5.323, 3.706, 8.835], [8.865, 1.651, 6.2], [7.66, 2.62, 6.719], [10.136, 1.412, 7.17], [7.572, 3.23, 12.553], [3.752, 0.325, 10.814], [8.237, 4.099, 6.467], [4.528, 6.225, 8.841], [10.236, 9.166, 12.118], [8.641, 9.618, 8.327], [7.549, 8.554, 5.476], [2.956, 2.664, 13.798], [3.967, 7.244, 14.377], [0.167, 6.698, 8.861], [8.772, 8.165, 7.625], [3.753, 8.69, 9.302], [2.895, 9.993, 9.694], [9.89, 0.076, 8.049], [0.376, 4.107, 10.568], [3.973, 1.547, 13.183], [0.75, 8.021, 8.065], [9.291, 8.439, 11.019], [1.354, 9.091, 12.043], [2.434, 0.303, 8.361], [6.761, 6.982, 11.384], [8.006, 7.96, 11.873], [1.902, 3.487, 10.924], [3.143, 4.186, 10.135], [5.025, 7.752, 8.886], [9.002, 6.321, 5.657], [6.4, 1.837, 10.538], [10.246, 2.674, 8.199], [7.718, 1.962, 11.492], [6.013, 2.256, 9.032], [8.468, 5.554, 13.503], [3.163, 4.462, 7.438], [10.4, 2.676, 9.856], [7.768, 6.721, 16.472], [4.826, 9.528, 12.948], [3.552, 1.296, 6.117], [1.809, 5.321, 7.136], [2.205, 10.209, 12.837], [9.44, 5.14, 6.685], [1.423, 5.681, 8.689], [2.34, 0.419, 6.751], [2.32, 7.397, 14.207], [8.935, 7.883, 6.017], [7.305, 10.165, 7.603], [1.638, 9.316, 10.467], [6.031, 4.976, 15.161], [4.047, 4.688, 8.83], [1.264, 8.144, 6.516], [5.156, 1.198, 8.135], [0.493, 4.634, 6.415], [6.109, 7.76, 10.104], [3.753, 0.116, 12.453], [9.093, 2.067, 10.624], [9.471, 5.82, 8.163], [0.996, 1.225, 6.346], [10.416, 8.448, 5.612], [1.999, 5.9, 14.806], [2.024, 6.709, 6.269], [6.22, 2.295, 6.007], [6.49, 9.203, 6.554], [7.465, 2.416, 8.323], [5.609, 8.139, 7.41], [10.113, 7.228, 10.288], [2.268, 9.375, 6.229], [1.367, 2.018, 10.303], [5.518, 10.246, 5.82], [4.397, 5.105, 22.474], [5.159, 6.744, 16.76], [6.882, 10.354, 20.707], [8.357, 3.355, 22.094], [9.386, 3.365, 18.368], [5.501, 8.53, 18.757], [6.494, 8.45, 14.802], [1.632, 3.351, 20.708], [4.4, 8.603, 22.471], [6.879, 3.356, 20.711], [9.604, 3.363, 20.506], [4.4, 1.604, 22.471], [1.865, 8.566, 15.193], [5.767, 5.105, 21.001], [4.357, 10.356, 20.514], [0.207, 7.122, 16.855], [2.65, 3.03, 17.942], [1.632, 6.851, 20.71], [1.957, 1.599, 22.521], [9.652, 1.607, 22.46], [7.843, 10.433, 16.722], [0.518, 5.102, 20.993], [7.56, 0.895, 12.714], [7.211, 8.606, 22.522], [1.956, 5.099, 22.523], [0.197, 1.64, 18.796], [2.219, 3.383, 12.515], [0.125, 3.444, 16.787], [9.454, 6.959, 18.347], [0.522, 8.6, 20.991], [4.353, 6.857, 20.516], [5.126, 3.497, 16.905], [0.091, 0.006, 16.786], [8.108, 1.588, 18.613], [6.674, 1.587, 17.062], [6.418, 2.16, 15.011], [6.721, 5.054, 17.306], [0.522, 1.601, 20.99], [7.212, 1.604, 22.521], [2.953, 8.406, 18.226], [5.905, 7.017, 12.793], [9.286, 10.436, 18.352], [4.149, 6.81, 18.487], [1.957, 8.603, 22.522], [5.36, 10.278, 16.806], [6.881, 6.854, 20.712], [1.634, 10.352, 20.705], [1.315, 8.878, 17.06], [0.213, 8.719, 18.878], [5.145, 1.607, 18.625], [9.65, 5.107, 22.467], [3.856, 5.51, 15.597], [9.652, 8.603, 22.462], [8.358, 6.853, 22.095], [4.352, 3.36, 20.516], [9.605, 6.856, 20.506], [7.21, 5.104, 22.524], [3.102, 3.35, 22.1], [8.358, 10.353, 22.092], [5.769, 1.604, 21.0], [9.608, 10.355, 20.506], [3.104, 10.351, 22.098], [2.562, 0.242, 17.4], [7.149, 6.487, 14.473], [3.995, 3.739, 14.523], [4.164, 10.192, 18.383], [3.104, 6.85, 22.1], [5.77, 8.605, 20.999], [1.342, 1.816, 16.867], [5.56, 5.287, 18.913], [0.559, 4.951, 18.861], [6.714, 8.722, 16.859], [5.454, 3.386, 15.248], [8.221, 8.56, 18.319], [4.222, 2.879, 18.089], [1.888, 4.438, 18.128], [7.245, 5.489, 11.132], [7.891, 4.759, 12.32], [5.12, 8.181, 13.691], [1.996, 2.136, 14.978], [8.392, 5.219, 18.545], [0.482, 5.423, 15.895], [2.901, 5.536, 17.448], [6.836, 9.754, 13.18], [7.169, 2.087, 13.687], [1.841, 7.657, 12.682], [7.769, 3.369, 16.988]]}, "structure_after_r2SCAN": {"cell_angstrom": [10.5, 10.5, 28.0], "elements": "O Si O O Si Si O O O O O Si O Si O Si O O Si O O O O Si Si O Si O Si O Si O O O Si Si O O Si O O O Si O Si O Si Si Si O O O Si Si O O O Si O O O O O O O Si O O O O O O O O O Hf Hf O O O O O O O O Hf O O O O O O O Hf O O O O O O Hf Hf O O O O Hf O Hf Hf O O O Hf Hf O O O O Hf O O O Hf O Hf O O O Hf Hf Hf O Hf O Hf O Hf Hf Hf Hf O O Hf Be O Be Be O Be Be O O Li O Li Be O O", "tags": "100000110010011000101101101111001010101110010001001100001110001000001010212211122222122112221212211112211111122111121221112122222222221111221111111111111111111", "positions_angstrom": [[8.609, 9.45, 9.92], [5.124, 1.172, 6.497], [5.323, 3.706, 8.835], [8.865, 1.651, 6.2], [7.66, 2.62, 6.719], [10.136, 1.412, 7.17], [7.644, 3.325, 12.458], [3.734, 0.391, 10.74], [8.237, 4.099, 6.467], [4.528, 6.225, 8.841], [10.194, 9.252, 12.084], [8.641, 9.618, 8.327], [7.549, 8.554, 5.476], [2.935, 2.857, 13.649], [3.904, 7.372, 14.216], [0.167, 6.698, 8.861], [8.772, 8.165, 7.625], [3.753, 8.69, 9.302], [2.899, 10.0, 9.668], [9.89, 0.076, 8.049], [0.306, 4.146, 10.497], [3.907, 1.698, 13.047], [0.75, 8.021, 8.065], [9.28, 8.458, 11.011], [1.306, 9.206, 11.969], [2.434, 0.303, 8.361], [6.758, 7.025, 11.317], [8.02, 7.944, 11.878], [1.844, 3.567, 10.85], [3.126, 4.226, 10.112], [5.025, 7.752, 8.886], [9.002, 6.321, 5.657], [6.406, 1.848, 10.538], [10.246, 2.674, 8.199], [7.74, 2.002, 11.465], [6.013, 2.256, 9.032], [8.531, 5.63, 13.459], [3.163, 4.462, 7.438], [10.388, 2.681, 9.837], [7.701, 6.991, 16.298], [4.742, 9.661, 12.878], [3.552, 1.296, 6.117], [1.809, 5.321, 7.136], [2.127, 10.356, 12.744], [9.44, 5.14, 6.685], [1.423, 5.681, 8.689], [2.34, 0.419, 6.751], [2.27, 7.516, 14.06], [8.935, 7.883, 6.017], [7.305, 10.165, 7.603], [1.592, 9.389, 10.398], [6.008, 5.252, 14.938], [4.047, 4.688, 8.83], [1.264, 8.144, 6.516], [5.156, 1.198, 8.135], [0.493, 4.634, 6.415], [6.152, 7.816, 10.042], [3.679, 0.246, 12.374], [9.109, 2.021, 10.594], [9.471, 5.82, 8.163], [0.996, 1.225, 6.346], [10.416, 8.448, 5.612], [1.922, 6.033, 14.658], [2.024, 6.709, 6.269], [6.22, 2.295, 6.007], [6.49, 9.203, 6.554], [7.465, 2.416, 8.323], [5.609, 8.139, 7.41], [10.111, 7.252, 10.283], [2.268, 9.375, 6.229], [1.368, 2.072, 10.274], [5.518, 10.246, 5.82], [4.203, 5.426, 22.21], [5.065, 7.008, 16.556], [6.687, 10.675, 20.442], [8.162, 3.676, 21.829], [9.194, 3.648, 18.115], [5.331, 8.847, 18.516], [6.404, 8.637, 14.622], [1.437, 3.672, 20.444], [4.205, 8.924, 22.207], [6.684, 3.677, 20.447], [9.41, 3.684, 20.242], [4.205, 1.925, 22.207], [1.813, 8.73, 14.991], [5.572, 5.426, 20.737], [4.162, 10.678, 20.25], [0.033, 7.417, 16.56], [2.448, 3.358, 17.687], [1.437, 7.172, 20.446], [1.763, 1.92, 22.257], [9.457, 1.928, 22.196], [7.683, 10.701, 16.47], [0.324, 5.423, 20.729], [7.557, 1.007, 12.738], [7.017, 8.927, 22.258], [1.762, 5.42, 22.259], [0.02, 1.937, 18.541], [2.112, 3.547, 12.431], [-0.126, 3.686, 16.493], [9.297, 7.232, 18.059], [0.327, 8.922, 20.726], [4.159, 7.178, 20.251], [4.871, 3.948, 16.624], [-0.077, 0.285, 16.507], [7.936, 1.845, 18.376], [6.524, 1.822, 16.843], [6.314, 2.43, 14.838], [6.575, 5.368, 17.116], [0.327, 1.922, 20.726], [7.018, 1.925, 22.257], [2.794, 8.72, 17.955], [5.849, 7.109, 12.673], [9.127, 10.703, 18.085], [3.99, 7.129, 18.24], [1.763, 8.924, 22.257], [5.202, 10.543, 16.557], [6.686, 7.175, 20.447], [1.44, 10.673, 20.44], [1.156, 9.163, 16.795], [0.044, 9.016, 18.6], [4.933, 1.951, 18.304], [9.456, 5.428, 22.203], [3.787, 5.654, 15.455], [9.457, 8.924, 22.198], [8.163, 7.174, 21.83], [4.157, 3.681, 20.252], [9.41, 7.177, 20.241], [7.015, 5.425, 22.26], [2.908, 3.672, 21.836], [8.163, 10.674, 21.827], [5.574, 1.925, 20.735], [9.413, 10.676, 20.241], [2.91, 10.672, 21.833], [2.376, 0.542, 17.167], [7.204, 6.703, 14.288], [3.991, 3.972, 14.238], [3.981, 10.502, 18.118], [2.909, 7.172, 21.836], [5.575, 8.926, 20.735], [1.148, 2.106, 16.644], [5.38, 5.592, 18.682], [0.372, 5.266, 18.576], [6.548, 8.974, 16.658], [5.414, 3.704, 14.995], [8.052, 8.848, 18.09], [4.019, 3.235, 17.806], [1.726, 4.776, 17.896], [7.259, 5.538, 11.08], [7.959, 4.847, 12.258], [5.065, 8.286, 13.558], [1.969, 2.381, 14.834], [8.225, 5.504, 18.346], [0.228, 5.62, 15.508], [2.757, 5.845, 17.272], [6.617, 10.035, 13.272], [7.176, 2.274, 13.606], [1.809, 7.758, 12.53], [7.542, 3.646, 16.81]]}, "run_times": ["melt and quench of 2 cells with the learned potential PET-MAD, 64 runs (159 atoms): 2,230 to 5,603 s each on 4 vCPUs (AMD EPYC, Intel Xeon).", "r²SCAN relaxation, 128 runs (159 atoms): 107 to 1,411 s each on 16 vCPUs (AMD EPYC, Intel Xeon).", "HSE06 single point, 4 runs (159 atoms): 487 to 757 s each on 16 vCPUs (AMD EPYC, Intel Xeon)."]}